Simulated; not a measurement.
{"formula": "CsScVBr6", "space_group": "P312", "property": "magnetic ordering temperature, exchange couplings and magnons", "method": {"name": "r²SCAN+U+rVV10 (U = 1 eV on V) fit to collinear orders' energies, with a classical Monte Carlo", "program": "The DFT code and UppASD 6.0.2", "known_error": "On oxides and fluorides with a U it was mostly too low, and came within a quarter of the measured ordering temperature for 7 of 9 in our first test but only 1 of 11 in a second, where it gave 0.1 to 2 times the measured one, and it was far too high for a ferromagnetic iodide."}, "notes": ["These values belong to the calculated collinear order, which may well not be the real one, and another order would have others.", "The couplings are from the energies of collinear orders, with the relaxed crystal held. 10 runs were made, in cells of up to 36 atoms. The k-meshes have 12 to 32 points.", "The model leaves out anisotropy, which can hold a collinear order against a small gain.", "The Curie–Weiss temperature is much rougher than an ordering temperature, and can have the wrong sign where couplings compete.", "A coupling's neighbours are the number of such pairs that an atom of its first site has, on average.", "With the same couplings, quantum spins S would have mean-field and Curie–Weiss temperatures (S + 1)/S times as large as these classical ones.", "With a U the couplings and magnons may still be too strong. Classical spins order too low, which can hide that in the temperature.", "The remaining notes are on the crystal's structure and ground state.", "In our tests on five chlorides and bromides, the gap in r²SCAN with a U was up to 1.5 eV too narrow.", "r²SCAN+U+rVV10 can choose the wrong magnetic order, or give one to a crystal that really has none."], "caution": "The crystal's structure or ground state is in some doubt; see the notes after the results.", "values": {"curie_temperature_K": null, "mean_field_temperature_K": null, "curie_weiss_temperature_K": 2.6, "model_keeps_the_order": false, "magnon_bandwidth_meV": null, "mean_spins_with_what_they_induce_μB": {"V": 3.0}, "chief_couplings": [{"pair": "V–V", "distance_Å": 6.76, "neighbours": 6, "J_meV": 0.11}, {"pair": "V–V", "distance_Å": 8.22, "neighbours": 2, "J_meV": 0.0}]}, "structure": {"cell": {"a": 6.765, "c": 8.223}, "sites": [["Cs", "1a", 0, 0, 0], ["Sc", "1d", "1/3", "2/3", 0.5], ["V", "1f", "2/3", "1/3", 0.5], ["Br", "6l", 0.361, 0.0004, 0.3151]], "relaxed_in": "r²SCAN+U+rVV10 (U = 1 eV on V)", "starting_structure": "a calculated one from the Alexandria database"}, "ground_state": {"method": "r²SCAN+U+rVV10", "program": "dft", "energy_above_hull_meV_per_atom": 54, "magnetic_order": "ferromagnetic", "kind_of_order_is_decided_in_this_method": false}, "notes_on_the_results": {"notes": ["They are fitted to E = −Σ J e·e over pairs of unit vectors, so a positive J favours parallel spins. There are 2 couplings, out to 8.2 Å, which take in those of longer bonds. The fit misses the energies by 0.00 meV per spin, where those energies span 0.46 meV per spin.", "All of one atom's couplings add up to: V +0.66 meV.", "Cooled in UppASD, the model ends in another collinear order, 0.01 meV per spin below this order. That gain is 2.5% of the cooled state's energy. In that state the V–V pairs at 8.22 Å that are parallel in this order have a mean cosine of −1.00.", "In a classical Monte Carlo (UppASD) the cooled state orders at 1.5 K, against 2.6 K in mean field. Since that state isn't the collinear order that was calculated, neither of its temperatures is given as a value.", "The remaining notes are on the crystal's structure and ground state.", "The magnetic order is undecided, since the lowest states are too close to rank with confidence."]}, "run_times": {"this_property": ["r²SCAN+U+rVV10 single point, 10 runs (spin-polarised): from 13 s (18 atoms, 32 k-points) to 66 s (36 atoms, 12 k-points) on 16 vCPUs, summing to 4.8 min.", "UppASD, classical Heisenberg Monte Carlo temperature scan with the model's ground state (1 spin and 4 couplings per cell, supercells of some thousands of spins): 36 s on 16 vCPUs (AMD EPYC).", "Together these used 87 vCPU-minutes."]}}